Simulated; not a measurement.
{"formula": "MnGeS3", "space_group": "P2_1/c", "property": "magnetic ground state among collinear orders", "method": {"name": "r²SCAN+rVV10", "program": "dft", "known_error": "On insulators without a U in our tests, it told rightly whether a magnet has a net moment or is an antiferromagnet in 124 of 135, missed measured ordered moments by 0.4 μB on average, and gave an order to 9 of 22 that really have none. Its competing phases and elements may have used any of our builds. Put on one zero, their energies agreed within 0.13 meV per atom in nine of ten, but about one magnetic run in fifty ended in another state."}, "notes": ["The moments are spins alone, and a site's is that within a sphere whose radius is about 0.4 of its atom's shortest bond.", "A label such as S1 counts that element's sites, in the structure's order.", "Without a U, the gap in r²SCAN+rVV10 of a compound with moments on an open d shell can be several times too narrow."], "caution": "Some of these results are doubtful; see the notes after them.", "structure": {"cell": {"a": 8.57, "b": 8.349, "c": 6.698, "beta": 93.41}, "sites": [["Mn", "4e", 0.011, 0.066, 0.2147], ["Ge", "4e", 0.3041, 0.6971, 0.4934], ["S", "4e", 0.0816, 0.6631, 0.9577], ["S", "4e", 0.2148, 0.0532, 0.9764], ["S", "4e", 0.4651, 0.7544, 0.7534]], "relaxed_in": "r²SCAN+rVV10", "starting_structure": "a calculated one from the Open Quantum Materials Database"}, "values": {"magnetic_order": "antiferromagnetic", "kind_of_order_is_decided_in_this_method": true, "net_moment_μB_per_formula_unit": 0.0, "site_moments_μB": {"Mn": [4.2, -4.2], "S1": [0.03, -0.03]}, "list_of_orders": [{"order": "spins opposed in all of the Mn–Mn pairs at 3.27 Å, none at 3.93 Å, half at 4.29 Å and none at 8.42 Å", "energy_meV_per_magnetic_atom": -78}, {"order": "spins opposed in all of the Mn–Mn pairs at 3.27 Å, none at 3.93 Å, half at 4.29 Å and all at 8.42 Å", "energy_meV_per_magnetic_atom": -78}, {"order": "the ground state's order (spins opposed in all of the Mn–Mn pairs at 3.27 Å, all at 3.93 Å, none at 4.29 Å and all at 8.42 Å)", "energy_meV_per_magnetic_atom": -78}, {"order": "spins opposed in all of the Mn–Mn pairs at 3.27 Å, all at 3.93 Å, none at 4.29 Å and none at 8.42 Å", "energy_meV_per_magnetic_atom": -77}, {"order": "parallel spins", "energy_meV_per_magnetic_atom": 0}]}, "ground_state": {"method": "r²SCAN+rVV10", "program": "dft", "energy_above_hull_meV_per_atom": 62}, "notes_on_the_results": {"notes": ["By their coarse meshes of k-points, the list's energies can be several meV off.", "The crystal's relaxation moved far from the starting structure.", "Spins are opposed in all of the Mn–Mn pairs at 3.07 Å and in all at 3.99 Å. The spins form alternating (1 0 −2) layers, 3.2 Å apart.", "This is the lowest state found from 20 collinear starts. The list's distances and energies, per Mn, are from rougher runs with fewer k-points, on the structure relaxed from parallel spins. With the two compared states relaxed and with the full k-points, this state lies 96 meV per Mn below parallel spins. The order that is lowest in the list was relaxed too, and ended clearly higher. The list leaves out further states, from −70 up.", "By our own fit to the orders' energies, the couplings compete. So a non-collinear order, which this search leaves out, may be lower."]}}